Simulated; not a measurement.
{"formula": "BSe", "space_group": "R-3m", "property": "relaxed structure and formation energy", "method": {"name": "r²SCAN+rVV10", "program": "dft", "known_error": "On layered crystals in our tests, it missed measured formation enthalpies by 0.08 eV per atom and volumes by 1.9% on average. Its competing phases and elements may have used any of our builds. Put on one zero, their energies agreed within 0.13 meV per atom in nine of ten, but about one magnetic run in fifty ended in another state."}, "notes": ["A learned potential took the relaxation's first steps, and DFT finished it. No distortion of lower symmetry was looked for, except any that an order of spins or orbitals brings, so the crystal may be unstable against one.", "The hull is built from a list of measured and predicted phases of these elements, in the same method. Most of those were relaxed by a learned potential and then loosely by DFT, which in a few left the potential's cell as it was.", "The gap in r²SCAN+rVV10 is typically 20 to 30% too narrow, by our tests."], "values": {"formation_energy_eV_per_atom": -0.226, "energy_above_hull_meV_per_atom": 12, "cohesive_energy_eV_per_atom": 4.73, "band_gap_eV": 2.04, "gap_is_direct": false, "least_direct_gap_eV": 3.25, "density_g_per_cm3": 4.59, "volume_Å3_per_atom": 16.24, "magnetic_order": "none", "dimensions_of_bonding": 2, "is_polar": false, "nearest_neighbours_Å": {"B–B": 1.68, "B–Se": 2.09}, "neighbours": {"B": "1 B at 1.68 Å and 3 Se at 2.09 Å", "Se": "3 B at 2.09 Å"}, "lowest_mixture_of_other_formulas": [{"formula": "BSe2", "space_group": "P2_1/c", "share_of_atoms": 0.545, "formation_energy_eV_per_atom": -0.17, "structure_is_from": "the Materials Project"}, {"formula": "B7Se3", "space_group": "C2/m", "share_of_atoms": 0.455, "formation_energy_eV_per_atom": -0.203, "structure_is_from": "our own calculations"}], "energy_above_that_mixture_meV_per_atom": -41}, "structure": {"cell": {"a": 3.255, "c": 21.233}, "sites": [["B", "6c", 0, 0, 0.0396], ["Se", "6c", 0, 0, 0.2504]], "relaxed_in": "r²SCAN+rVV10", "before_relaxation": {"source": "a calculated one from the Open Quantum Materials Database", "space_group": "R-3m", "cell": {"a": 3.271, "c": 24.114}, "sites": [["B", "6c", 0, 0, 0.0349], ["Se", "6c", 0, 0, 0.2599]]}}, "notes_on_the_results": {"notes": ["Through its 3 Se, B shares corners with 6 B (B–Se–B 102°).", "The strongest bonds, judged by their lengths, form layers, and the shortest contact between those is Se–Se at 4.02 Å.", "The formation energy is relative to α-rhombohedral B and trigonal Se.", "The crystal lies 12 meV per atom above another structure of this formula, one from our own calculations in space group C2/m. That structure has a formation energy of −0.238 eV per atom and 16.6 Å³ per atom, and is listed with 12 atoms in its primitive cell. On its own mesh of k-points, that structure's gap is 2.4 eV in r²SCAN+rVV10.", "No moments survive from a start with parallel spins.", "The band gap is indirect, from the zone-boundary point k = (0, 0, 1.5) to a point near k = (0, 0.31, 0.48). The least direct gap lies at a point near k = (0, 0.14, 1.23). Here k is in the reciprocal axes of the conventional cell."]}, "run_times": {"relaxation_and_ground_state": ["The learned potential PET-MAD, first guess at the structure, which DFT may not use (4 atoms): 9 s on 4 vCPUs (Intel Xeon).", "r²SCAN+rVV10 single point (4 atoms, 121 k-points, spin-polarised): 4 s on 4 vCPUs (AMD EPYC).", "r²SCAN+rVV10 relaxation, 3 runs (4 atoms): from 6 s (722 k-points, 6 steps) to 8 s (196 k-points, 6 steps) on 4 vCPUs (AMD EPYC), summing to 22 s.", "r²SCAN+rVV10 single point with band energies, 3 runs (4 atoms, 196 k-points): from 5 s (bands at 39 k-points) to 6 s (bands at 89 k-points) on 4 vCPUs (AMD EPYC), summing to 16 s.", "Together these used 3.4 vCPU-minutes."]}}